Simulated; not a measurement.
{"formula": "Ba8IrPt2Au", "space_group": "Cmmm", "property": "surface energy and work function", "of": {"face": "(0 0 1)", "terminations": ["Ba2Au, with Pt at 2.37 Å beneath it as cut", "Pt, with 2 Ba at 0.11 Å beneath it as cut"]}, "method": {"name": "r²SCAN on a slab", "program": "dft", "known_error": "In our r²SCAN tests, work functions were 0.2 eV too low on average and up to 0.7 (37 faces of 16 crystals), and five elements' mean surface energies within 21% of measurement; compounds' are untested."}, "notes": ["The surface stress is rough: in our test on one face of a metal, it went from 0.8 to 1.9 N/m with the mesh and the thickness.", "The cut breaks 3.5 Ba–Au (3.27 Å) and 3.5 Ba–Pt (3.12 Å) bonds per nm², for the two new faces together.", "The slab's two sides differ, so its energy and stress are their means, and any pair of numbers is in the order of the terminations.", "The slab is bare and stoichiometric. A learned potential (PET-OMat) chose its cut and starting positions, from which r²SCAN relaxed it, with its middle held. A reconstruction may have been missed, and no other thickness was tried.", "The values leave out spin–orbit coupling."], "structure": {"cell": {"a": 10.637, "b": 10.68, "c": 9.334}, "sites": [["Ba", "4i", 0, 0.2918, 0], ["Ba", "4j", 0, 0.3097, 0.5], ["Ba", "8o", 0.2011, 0, 0.2348], ["Ir", "2a", 0, 0, 0], ["Pt", "4l", 0, 0.5, 0.2466], ["Au", "2d", 0, 0, 0.5]], "relaxed_in": "r²SCAN", "starting_structure": "a calculated one from the Alexandria database", "slab": {"atoms": 24, "thickness_A": 18.7, "surface_cell": {"a": 7.54, "b": 7.54, "gamma": 89.8}}}, "values": {"mean_surface_energy_J_per_m2": 0.52, "work_function_eV": [2.42, 2.37], "mean_tensile_surface_stress_averaged_over_directions_N_per_m": 0.3, "outer_atoms_move_out_from_slab_middle_A": [{"Au": -0.05, "Ba": -0.1}, {"Pt": -0.32}]}, "ground_state": {"method": "r²SCAN", "program": "dft", "energy_above_hull_meV_per_atom": 3, "magnetic_order": "none"}, "notes_on_the_results": {"notes": ["Another cut of this face gives 0.53 J/m².", "The remaining notes are on the crystal's structure and ground state.", "The crystal's relaxation began in space group P2/m with 12 atoms in the primitive cell, and ended within 0.03 Å of the higher symmetry of space group Cmmm."]}, "run_times": {"this_property": ["The learned potential PET-OMat, first guess at the structure, which DFT may not use (12 atoms): 10 s on 4 vCPUs (AMD EPYC).", "The learned potential PET-OMat, screening and relaxations of candidate slabs, 4 runs (at most 112 atoms): from 37 s (1 face) to 5.8 min (13 faces) on 16 vCPUs (AMD EPYC), summing to 8.7 min.", "r²SCAN relaxation in a fixed cell, 5 runs (cell with vacuum): from 59 s (24 atoms, 25 k-points, 4 steps) to 3.6 min (48 atoms, 12 k-points, 7 steps) on 16 vCPUs, summing to 12 min.", "r²SCAN single point, 10 runs: from 35 s (12 atoms, 448 k-points) to 3.0 min (48 atoms, 24 k-points, cell with vacuum) on 16 vCPUs (AMD EPYC), summing to 13 min.", "Together these used 8.8 vCPU-hours.", "These runs were for 5 cuts of its faces together."]}}